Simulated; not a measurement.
{"formula": "ScGe3", "space_group": "Pm-3m", "property": "Bader charges", "method": {"name": "r²SCAN, with Bader's analysis of the density", "program": "our DFT code", "known_error": "In our tests on over 100 crystals, our DFT code's and VASP's mean charges of an element differed by 0.01 e in the median, and by about 0.3 e at most, in perchlorates, where our DFT code's match a calculation with all the electrons."}, "notes": ["A Bader charge is not an oxidation state: in a salt it's usually smaller, and in an alloy it also counts how the atoms share the space.", "Our own script averages the atoms' charges, and gives any maximum of the density on a bond between two like atoms of a non-metal or metalloid to those atoms.", "Electrons between the atoms, as in an electride, count as an atom's unless the density has a maximum there."], "caution": "The crystal's structure or ground state is in some doubt; see the notes after the results.", "values": {"mean_charges_e": {"Sc": 1.52, "Ge": -0.51}, "mean_basin_volumes_Å3": {"Sc": 11.2, "Ge": 20.3}}, "structure": {"cell": {"a": 4.164}, "sites": [["Sc", "1a", 0, 0, 0], ["Ge", "3c", 0, 0.5, 0.5]], "relaxed_in": "r²SCAN", "starting_structure": "a calculated one from the Alexandria database"}, "ground_state": {"method": "r²SCAN", "program": "our DFT code", "energy_above_hull_meV_per_atom": 227, "magnetic_order": "none"}, "notes_on_the_results": {"notes": ["The remaining notes are on the crystal's structure and ground state.", "Another structure of this formula, one built by analogy with a form of YGe₃, in space group Cmcm, lies 164 meV per atom below the crystal."]}, "run_times": {"this_property": ["Our DFT code, r²SCAN single point with Bader charges (4 atoms, 2,916 k-points): 8 s on 4 vCPUs (AMD EPYC)."]}}